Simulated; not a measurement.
{"material": "amorphous Zn₆₆In₂₉Si₅ oxide", "family": "amorphous oxide semiconductors", "design": {"base": "Zn", "second": "Si", "second_percent": 5, "third": "In", "third_percent": 29, "fourth": null, "fourth_percent": 0}, "nominal_atomic_percent": {"In": 13.21, "O": 54.44, "Si": 2.28, "Zn": 30.07}, "method": "One cell of this glass, which learned potentials quenched from the melt and DFT then relaxed. One cell's values scatter about the glass's. Springs kept the hot anions from pairing. So fast a quench leaves more disorder than a real glass has, and the composition may really crystallise or unmix. VASP then calculated the cells in r²SCAN+rVV10 at one k-point, without spin. A learned potential proposes how the ions follow a strain or a field, and directions in which it slides are pinned. That can leave one cell's modulus a fifth too high. The moduli are Voigt's averages, an upper bound. Neighbours are counted within 1.32 times the cation's usual distance to its three nearest anions, and their means are over the cations. The mean bond length averages each kind of bond's median. The formation energy is from the elements' crystals and molecules, with no correction. The electrons' responses are plain r²SCAN's. The spectrum is of independent electrons on a finer mesh, with the empty bands raised by HSE06's shift. Tauc's line is fitted where α is 30,000 to 200,000 per cm, and no gap is given where it ends well below the cells' lowest transitions. The index is at 633 nm, from ε∞ in a finite field, with that spectrum's dispersion.", "check_against_measurements": {"summary": "Against measurements on dense films and bulk glasses of oxides and oxynitrides, this method's mean error, and its root-mean-square error in a change, were: density 1% low and 5% (45 cases); Young's modulus 18% low and 21% (29 cases); index 1% high and 3% (34 cases); dielectric constant κ 3% low and 37% (76 cases); Tauc gap 13% low and 23% (31 cases, and 1 with no value). Over amorphous materials of all sorts, they were 1% high and 2% for 50 bond lengths, and 1% high and 13% for 53 coordination numbers. No formation energy or thermal conductivity was compared.", "properties": {"density": {"bar": "met", "least_change_taken_as_resolved": "12%"}, "Young's modulus": {"bar": "missed, with an error in a change of 21% (23% among films), against a bar of 11% and 64% for predicting no change", "least_change_taken_as_resolved": "26%"}, "refractive index": {"bar": "missed, with an error in a change of 4.1% among films, against a bar of 3.5% and 19% for predicting no change", "least_change_taken_as_resolved": "7%"}, "dielectric constant κ": {"bar": "missed, with an error in a change of 37% (45% among films), against a bar of 15% and 90% for predicting no change", "least_change_taken_as_resolved": "57%"}, "mean bond length": {"bar": "missed, with an error in a change of 2.7% among films, against a bar of 2% and 22% for predicting no change", "least_change_taken_as_resolved": "4%"}, "mean coordination number": {"bar": "missed, with an error in a change of 13% (15% among films), against a bar of 10% and 69% for predicting no change", "least_change_taken_as_resolved": "17%"}}}, "atoms_in_the_cell": {"In": 14, "O": 56, "Si": 2, "Zn": 31}, "density_g_per_cm3": 5.752, "youngs_modulus_gpa": 80.878, "mean_coordination": 4.511, "mean_bond_length_angstrom": 2.03, "formation_energy_ev_per_atom": -1.655, "bulk_modulus_gpa": 90.049, "shear_modulus_gpa": 29.948, "failures": [], "structure_from_the_learned_potential": {"cubic_cell_side_angstrom": 11.047, "positions_angstrom": {"In": [[5.247, 0.424, 2.382], [10.246, 0.877, 0.154], [9.928, 2.025, 5.227], [2.093, 2.633, 8.689], [3.916, 7.371, 7.043], [5.228, 1.969, 9.878], [2.395, 10.657, 9.805], [2.573, 5.533, 1.599], [0.113, 5.481, 3.8], [5.522, 3.93, 1.925], [10.814, 4.154, 0.197], [0.35, 7.865, 0.912], [1.35, 5.653, 8.743], [7.487, 6.271, 3.845]], "O": [[3.043, 1.609, 10.367], [2.184, 4.845, 4.021], [8.042, 8.184, 4.878], [0.26, 10.69, 9.813], [2.102, 0.618, 7.933], [9.453, 6.401, 2.976], [10.497, 6.373, 7.947], [7.342, 7.663, 2.062], [7.795, 5.61, 5.846], [0.894, 1.689, 4.663], [8.688, 4.191, 8.285], [3.507, 7.787, 4.803], [7.668, 2.52, 6.109], [10.379, 9.372, 7.63], [5.435, 5.742, 3.07], [5.677, 2.301, 3.163], [3.921, 0.024, 5.179], [0.618, 0.809, 1.646], [9.988, 1.274, 7.229], [1.424, 9.921, 3.637], [8.874, 2.449, 0.812], [7.724, 4.409, 2.278], [6.027, 9.993, 3.524], [5.005, 6.91, 8.979], [3.008, 2.806, 6.617], [2.032, 9.064, 0.322], [9.715, 7.729, 10.748], [10.465, 3.934, 2.241], [8.837, 10.353, 10.986], [3.971, 6.768, 0.668], [8.729, 2.303, 3.499], [10.179, 9.142, 2.259], [7.629, 7.138, 8.366], [5.914, 3.737, 10.94], [0.661, 3.874, 7.874], [3.398, 3.695, 1.457], [5.711, 3.718, 8.317], [3.213, 0.615, 2.352], [0.159, 7.391, 5.03], [3.743, 9.344, 9.031], [2.008, 7.341, 7.761], [9.415, 10.91, 4.677], [1.299, 6.907, 2.491], [3.148, 4.527, 9.055], [5.522, 8.581, 6.578], [1.082, 5.762, 10.968], [8.997, 4.983, 10.783], [6.472, 9.129, 9.637], [6.749, 6.632, 10.798], [5.623, 0.519, 0.37], [7.294, 10.59, 6.668], [10.595, 4.11, 5.313], [4.657, 5.626, 6.154], [7.42, 1.588, 9.433], [5.139, 0.803, 8.091], [0.086, 2.495, 10.086]], "Si": [[6.487, 7.511, 9.465], [8.932, 3.273, 2.231]], "Zn": [[7.102, 4.21, 7.064], [0.269, 7.824, 6.907], [7.83, 3.414, 10.158], [2.347, 0.515, 4.283], [10.767, 10.857, 3.263], [1.664, 3.371, 5.299], [1.95, 10.287, 1.799], [6.939, 2.35, 4.46], [7.108, 10.893, 10.422], [3.719, 0.963, 6.767], [4.198, 4.144, 7.187], [10.08, 2.864, 8.334], [0.317, 0.063, 7.817], [4.712, 9.357, 4.863], [3.642, 8.029, 10.354], [1.76, 8.121, 4.148], [5.505, 9.92, 8.031], [2.467, 2.002, 1.241], [9.085, 6.16, 9.243], [4.984, 5.036, 9.721], [5.649, 7.096, 1.441], [9.669, 5.129, 6.665], [7.508, 10.1, 4.707], [3.878, 5.841, 4.41], [7.235, 7.516, 6.516], [9.929, 9.253, 9.558], [9.164, 10.444, 6.627], [7.073, 1.29, 7.516], [9.763, 8.177, 3.929], [8.359, 6.174, 1.101], [8.54, 8.919, 1.214]]}}, "structure_relaxed_by_dft": {"cubic_cell_side_angstrom": 10.981, "positions_angstrom": {"In": [[5.199, 0.436, 2.4], [10.18, 0.829, 0.144], [9.822, 2.005, 5.251], [2.025, 2.575, 8.616], [3.904, 7.361, 7.021], [5.163, 1.99, 9.827], [2.408, 10.553, 9.705], [2.566, 5.495, 1.599], [0.112, 5.465, 3.765], [5.478, 3.917, 1.933], [10.785, 4.086, 0.224], [0.357, 7.841, 0.916], [1.325, 5.6, 8.71], [7.466, 6.26, 3.791]], "O": [[3.006, 1.573, 10.278], [2.177, 4.809, 3.963], [8.032, 8.163, 4.834], [0.271, 10.549, 9.769], [2.072, 0.571, 7.837], [9.433, 6.423, 2.895], [10.436, 6.324, 7.925], [7.275, 7.653, 2.064], [7.768, 5.589, 5.788], [0.834, 1.619, 4.596], [8.596, 4.186, 8.244], [3.501, 7.736, 4.804], [7.66, 2.559, 6.078], [10.261, 9.274, 7.591], [5.379, 5.733, 3.046], [5.576, 2.313, 3.201], [3.987, 0.036, 5.105], [0.646, 0.844, 1.611], [9.891, 1.232, 7.229], [1.432, 9.861, 3.628], [8.824, 2.404, 0.827], [7.676, 4.374, 2.322], [6.024, 9.884, 3.424], [5.017, 6.848, 8.906], [2.949, 2.775, 6.543], [2.082, 8.992, 0.308], [9.64, 7.643, 10.735], [10.412, 3.897, 2.266], [8.759, 10.278, 10.901], [3.972, 6.653, 0.583], [8.67, 2.233, 3.49], [10.15, 9.182, 2.229], [7.65, 7.174, 8.322], [5.876, 3.734, 10.894], [0.604, 3.837, 7.821], [3.363, 3.65, 1.426], [5.648, 3.677, 8.272], [3.181, 0.622, 2.35], [0.16, 7.326, 5.001], [3.717, 9.237, 8.863], [1.994, 7.274, 7.719], [9.362, 10.822, 4.682], [1.326, 6.898, 2.478], [3.099, 4.459, 9.013], [5.536, 8.509, 6.511], [1.075, 5.722, 10.921], [8.972, 4.913, 10.751], [6.397, 9.1, 9.592], [6.761, 6.594, 10.728], [5.569, 0.565, 0.39], [7.179, 10.589, 6.591], [10.544, 4.07, 5.262], [4.648, 5.59, 6.148], [7.391, 1.593, 9.388], [5.088, 0.822, 8.058], [0.086, 2.441, 10.017]], "Si": [[6.477, 7.485, 9.409], [8.876, 3.234, 2.243]], "Zn": [[7.007, 4.251, 7.02], [0.264, 7.755, 6.871], [7.774, 3.4, 10.146], [2.368, 0.515, 4.272], [10.755, 10.91, 3.288], [1.621, 3.326, 5.22], [1.962, 10.205, 1.789], [6.884, 2.376, 4.448], [7.031, 10.847, 10.361], [3.707, 0.952, 6.703], [4.123, 4.114, 7.16], [9.95, 2.827, 8.323], [0.289, 0.003, 7.777], [4.744, 9.27, 4.808], [3.622, 7.947, 10.231], [1.771, 8.073, 4.135], [5.526, 9.892, 7.914], [2.392, 1.982, 1.221], [9.014, 6.071, 9.197], [4.918, 5.02, 9.699], [5.609, 7.061, 1.415], [9.629, 5.08, 6.631], [7.478, 10.074, 4.619], [3.867, 5.788, 4.406], [7.248, 7.478, 6.466], [9.813, 9.146, 9.505], [9.033, 10.336, 6.623], [7.027, 1.353, 7.481], [9.755, 8.21, 3.902], [8.395, 6.228, 1.055], [8.463, 8.932, 1.277]]}}, "run_times": ["melt and quench on the learned potential PET-MAD-S 1.6, 6 runs (97 to 103 atoms): 3,738 to 7,495 s each on 4 vCPUs (Intel Xeon).", "r²SCAN+rVV10 relaxation in VASP, 6 runs (97 to 103 atoms): 732 to 2,105 s each on 16 vCPUs (AMD EPYC, Intel Xeon).", "r²SCAN response to a field in VASP, 4 runs (97 to 103 atoms): 1,543 to 3,878 s each on 16 vCPUs (AMD EPYC, Intel Xeon).", "r²SCAN+rVV10 force constants in VASP, 4 runs (97 to 103 atoms): 1,516 to 2,099 s each on 16 vCPUs (AMD EPYC, Intel Xeon).", "r²SCAN+rVV10 elastic constants in VASP, 6 runs (97 to 103 atoms): 2,364 to 5,531 s each on 16 vCPUs (AMD EPYC, Intel Xeon).", "HSE06 levels in VASP, 4 runs (97 to 103 atoms): 291 to 467 s each on 16 vCPUs (AMD EPYC, Intel Xeon).", "r²SCAN optical spectrum in VASP, 4 runs (97 to 103 atoms): 1,103 to 3,388 s each on 16 vCPUs (AMD EPYC, Intel Xeon).", "r²SCAN response to a field in VASP (again, by damped steps, as the Born charges had missed their sum rule) (103 atoms): 2,363 s on 16 vCPUs (Intel Xeon)."]}